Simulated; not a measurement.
{"series": "on α-cristobalite SiO₂(101) with 4.9 single silanols per nm²: a surface O displaces CO from a precursor of Co", "what_changes": "the rest of the precursor", "about": "These values are gathered from the members' own records, and the series may have further members that aren't given here. A pair of members is compared in the methods that have both. The methods disagree on it if two put it in opposite orders, each by more than any stated margin, and it's otherwise too close to tell if one is within that margin. Signs are counted likewise. A percentage is null where the mean size is within the margin. Agreement between methods doesn't show that they're right.", "quantities": [{"quantity": "the barrier from the lowest earlier minimum on the surface to the saddle, in eV", "methods_and_checks": [{"for": ["Co(CO)₃(NO)"], "about": "Plane-wave PAW DFT on slabs in the DFT code, with no zero-point terms. A learned potential proposed the structures, r²SCAN+rVV10 converged them, and any other method is a single point on those. This sort of step hasn't been checked against measurements. Where 17 of our saddles' energies from the gas were set against experiments, mostly for small molecules on silicon and metals, r²SCAN+rVV10 was off by 0.38 eV on average (70% of their mean size), and too low in 16. On the same structures the error was 0.30 eV (55%) in rev-vdW-DF2, 0.28 eV (51%) in RPBE. RPBE has no dispersion term, so can put a state that dispersion binds, as it does a large adsorbed molecule, far too high. The methods' agreement is therefore also counted without it."}, {"for": ["CoCp(CO)₂"], "about": "Plane-wave PAW DFT on slabs in the DFT code, with no zero-point terms. A learned potential proposed the structures, r²SCAN+rVV10 converged them, and any other method is a single point on those. This sort of step hasn't been checked against measurements. Where 17 of our saddles' energies from the gas were set against experiments, mostly for small molecules on silicon and metals, r²SCAN+rVV10 was off by 0.38 eV on average (70% of their mean size), and too low in 16. On the same structures the error was 0.30 eV (55%) in rev-vdW-DF2, 0.28 eV (51%) in RPBE. RPBE has no dispersion term, so can put a state that dispersion binds, as it does a large adsorbed molecule, far too high. The methods' agreement is therefore also counted without it. A value “on a cluster” is a hybrid's on the slab, corrected to the named method on a cluster that is cut from it, and so isn't independent of that hybrid's."}], "members": [{"member": "Co(CO)₃(NO)", "r²SCAN+rVV10": 1.4, "HSE06-D3(BJ)": 1.19, "rev-vdW-DF2": 1.34, "RPBE": 1.44, "ωB97M-V": 1.03}, {"member": "CoCp(CO)₂", "r²SCAN+rVV10": 1.9, "HSE06-D3(BJ)": 1.81, "rev-vdW-DF2": 1.9, "RPBE": 2.12, "ωB97M-V": 1.71}], "agreement": {"margin": 0.03, "all methods but RPBE": {"on_each_member's_sign": {"agree": 2, "disagree": 0}, "on_each_pair's_order": {"agree": 1, "disagree": 0}}, "all methods": {"on_each_member's_sign": {"agree": 2, "disagree": 0}, "on_each_pair's_order": {"agree": 1, "disagree": 0}}, "HSE06-D3(BJ) against r²SCAN+rVV10": {"on_each_member's_sign": {"agree": 2, "disagree": 0}, "on_each_pair's_order": {"agree": 1, "disagree": 0}, "mean_difference": -0.15, "mean_absolute_difference_as_percent_of_the_mean_size": 9.1, "mean_absolute_difference_in_changes_between_members_as_percent_of_their_mean_size": 24.0}, "rev-vdW-DF2 against r²SCAN+rVV10": {"on_each_member's_sign": {"agree": 2, "disagree": 0}, "on_each_pair's_order": {"agree": 1, "disagree": 0}, "mean_difference": -0.03, "mean_absolute_difference_as_percent_of_the_mean_size": 1.8, "mean_absolute_difference_in_changes_between_members_as_percent_of_their_mean_size": 12.0}, "ωB97M-V against r²SCAN+rVV10": {"on_each_member's_sign": {"agree": 2, "disagree": 0}, "on_each_pair's_order": {"agree": 1, "disagree": 0}, "mean_difference": -0.28, "mean_absolute_difference_as_percent_of_the_mean_size": 17.0, "mean_absolute_difference_in_changes_between_members_as_percent_of_their_mean_size": 36.0}, "RPBE against r²SCAN+rVV10": {"on_each_member's_sign": {"agree": 2, "disagree": 0}, "on_each_pair's_order": {"agree": 1, "disagree": 0}, "mean_difference": 0.13, "mean_absolute_difference_as_percent_of_the_mean_size": 7.9, "mean_absolute_difference_in_changes_between_members_as_percent_of_their_mean_size": 36.0}}}, {"quantity": "the largest rise on the whole way from the reactants to the products, any desorption included, in eV", "methods_and_checks": [{"for": ["Co(CO)₃(NO)"], "about": "Plane-wave PAW DFT on slabs in the DFT code, with no zero-point terms. A learned potential proposed the structures, r²SCAN+rVV10 converged them, and any other method is a single point on those. This sort of step hasn't been checked against measurements. Where 17 of our saddles' energies from the gas were set against experiments, mostly for small molecules on silicon and metals, r²SCAN+rVV10 was off by 0.38 eV on average (70% of their mean size), and too low in 16. On the same structures the error was 0.30 eV (55%) in rev-vdW-DF2, 0.28 eV (51%) in RPBE. RPBE has no dispersion term, so can put a state that dispersion binds, as it does a large adsorbed molecule, far too high. The methods' agreement is therefore also counted without it."}, {"for": ["CoCp(CO)₂"], "about": "Plane-wave PAW DFT on slabs in the DFT code, with no zero-point terms. A learned potential proposed the structures, r²SCAN+rVV10 converged them, and any other method is a single point on those. This sort of step hasn't been checked against measurements. Where 17 of our saddles' energies from the gas were set against experiments, mostly for small molecules on silicon and metals, r²SCAN+rVV10 was off by 0.38 eV on average (70% of their mean size), and too low in 16. On the same structures the error was 0.30 eV (55%) in rev-vdW-DF2, 0.28 eV (51%) in RPBE. RPBE has no dispersion term, so can put a state that dispersion binds, as it does a large adsorbed molecule, far too high. The methods' agreement is therefore also counted without it. A value “on a cluster” is a hybrid's on the slab, corrected to the named method on a cluster that is cut from it, and so isn't independent of that hybrid's."}], "members": [{"member": "Co(CO)₃(NO)", "r²SCAN+rVV10": 1.4, "HSE06-D3(BJ)": 1.19, "rev-vdW-DF2": 1.34, "RPBE": 1.72, "ωB97M-V": 1.03}, {"member": "CoCp(CO)₂", "r²SCAN+rVV10": 2.23, "HSE06-D3(BJ)": 1.97, "rev-vdW-DF2": 2.21, "RPBE": 2.21, "ωB97M-V": 1.71}], "agreement": {"margin": 0.03, "all methods but RPBE": {"on_each_member's_sign": {"agree": 2, "disagree": 0}, "on_each_pair's_order": {"agree": 1, "disagree": 0}}, "all methods": {"on_each_member's_sign": {"agree": 2, "disagree": 0}, "on_each_pair's_order": {"agree": 1, "disagree": 0}}, "HSE06-D3(BJ) against r²SCAN+rVV10": {"on_each_member's_sign": {"agree": 2, "disagree": 0}, "on_each_pair's_order": {"agree": 1, "disagree": 0}, "mean_difference": -0.235, "mean_absolute_difference_as_percent_of_the_mean_size": 12.9, "mean_absolute_difference_in_changes_between_members_as_percent_of_their_mean_size": 6.0}, "rev-vdW-DF2 against r²SCAN+rVV10": {"on_each_member's_sign": {"agree": 2, "disagree": 0}, "on_each_pair's_order": {"agree": 1, "disagree": 0}, "mean_difference": -0.04, "mean_absolute_difference_as_percent_of_the_mean_size": 2.2, "mean_absolute_difference_in_changes_between_members_as_percent_of_their_mean_size": 4.8}, "ωB97M-V against r²SCAN+rVV10": {"on_each_member's_sign": {"agree": 2, "disagree": 0}, "on_each_pair's_order": {"agree": 1, "disagree": 0}, "mean_difference": -0.445, "mean_absolute_difference_as_percent_of_the_mean_size": 24.5, "mean_absolute_difference_in_changes_between_members_as_percent_of_their_mean_size": 18.1}, "RPBE against r²SCAN+rVV10": {"on_each_member's_sign": {"agree": 2, "disagree": 0}, "on_each_pair's_order": {"agree": 1, "disagree": 0}, "mean_difference": 0.15, "mean_absolute_difference_as_percent_of_the_mean_size": 9.4, "mean_absolute_difference_in_changes_between_members_as_percent_of_their_mean_size": 41.0}}}, {"quantity": "the saddle's energy from the gas, in eV", "methods_and_checks": [{"for": ["Co(CO)₃(NO)"], "about": "Plane-wave PAW DFT on slabs in the DFT code, with no zero-point terms. A learned potential proposed the structures, r²SCAN+rVV10 converged them, and any other method is a single point on those. This sort of step hasn't been checked against measurements. Where 17 of our saddles' energies from the gas were set against experiments, mostly for small molecules on silicon and metals, r²SCAN+rVV10 was off by 0.38 eV on average (70% of their mean size), and too low in 16. On the same structures the error was 0.30 eV (55%) in rev-vdW-DF2, 0.28 eV (51%) in RPBE. RPBE has no dispersion term, so can put a state that dispersion binds, as it does a large adsorbed molecule, far too high. The methods' agreement is therefore also counted without it."}, {"for": ["CoCp(CO)₂"], "about": "Plane-wave PAW DFT on slabs in the DFT code, with no zero-point terms. A learned potential proposed the structures, r²SCAN+rVV10 converged them, and any other method is a single point on those. This sort of step hasn't been checked against measurements. Where 17 of our saddles' energies from the gas were set against experiments, mostly for small molecules on silicon and metals, r²SCAN+rVV10 was off by 0.38 eV on average (70% of their mean size), and too low in 16. On the same structures the error was 0.30 eV (55%) in rev-vdW-DF2, 0.28 eV (51%) in RPBE. RPBE has no dispersion term, so can put a state that dispersion binds, as it does a large adsorbed molecule, far too high. The methods' agreement is therefore also counted without it. A value “on a cluster” is a hybrid's on the slab, corrected to the named method on a cluster that is cut from it, and so isn't independent of that hybrid's."}], "members": [{"member": "Co(CO)₃(NO)", "r²SCAN+rVV10": 0.88, "HSE06-D3(BJ)": 0.68, "rev-vdW-DF2": 0.95, "RPBE": 1.72, "ωB97M-V": 0.52}, {"member": "CoCp(CO)₂", "r²SCAN+rVV10": 1.12, "HSE06-D3(BJ)": 1.01, "rev-vdW-DF2": 1.21, "RPBE": 2.16, "ωB97M-V": 0.97}], "agreement": {"margin": 0.03, "all methods but RPBE": {"on_each_member's_sign": {"agree": 2, "disagree": 0}, "on_each_pair's_order": {"agree": 1, "disagree": 0}}, "all methods": {"on_each_member's_sign": {"agree": 2, "disagree": 0}, "on_each_pair's_order": {"agree": 1, "disagree": 0}}, "HSE06-D3(BJ) against r²SCAN+rVV10": {"on_each_member's_sign": {"agree": 2, "disagree": 0}, "on_each_pair's_order": {"agree": 1, "disagree": 0}, "mean_difference": -0.155, "mean_absolute_difference_as_percent_of_the_mean_size": 15.5, "mean_absolute_difference_in_changes_between_members_as_percent_of_their_mean_size": 37.5}, "rev-vdW-DF2 against r²SCAN+rVV10": {"on_each_member's_sign": {"agree": 2, "disagree": 0}, "on_each_pair's_order": {"agree": 1, "disagree": 0}, "mean_difference": 0.08, "mean_absolute_difference_as_percent_of_the_mean_size": 8.0, "mean_absolute_difference_in_changes_between_members_as_percent_of_their_mean_size": 8.3}, "ωB97M-V against r²SCAN+rVV10": {"on_each_member's_sign": {"agree": 2, "disagree": 0}, "on_each_pair's_order": {"agree": 1, "disagree": 0}, "mean_difference": -0.255, "mean_absolute_difference_as_percent_of_the_mean_size": 25.5, "mean_absolute_difference_in_changes_between_members_as_percent_of_their_mean_size": 87.5}, "RPBE against r²SCAN+rVV10": {"on_each_member's_sign": {"agree": 2, "disagree": 0}, "on_each_pair's_order": {"agree": 1, "disagree": 0}, "mean_difference": 0.94, "mean_absolute_difference_as_percent_of_the_mean_size": 94.0, "mean_absolute_difference_in_changes_between_members_as_percent_of_their_mean_size": 83.3}}}, {"quantity": "the adsorption energy, in eV", "methods_and_checks": [{"for": ["Co(CO)₃(NO)"], "about": "Plane-wave PAW DFT on slabs in the DFT code, with no zero-point terms. A learned potential proposed the structures, r²SCAN+rVV10 converged them, and any other method is a single point on those. This sort of step hasn't been checked against measurements. Where 17 of our saddles' energies from the gas were set against experiments, mostly for small molecules on silicon and metals, r²SCAN+rVV10 was off by 0.38 eV on average (70% of their mean size), and too low in 16. On the same structures the error was 0.30 eV (55%) in rev-vdW-DF2, 0.28 eV (51%) in RPBE. RPBE has no dispersion term, so can put a state that dispersion binds, as it does a large adsorbed molecule, far too high. The methods' agreement is therefore also counted without it."}, {"for": ["CoCp(CO)₂"], "about": "Plane-wave PAW DFT on slabs in the DFT code, with no zero-point terms. A learned potential proposed the structures, r²SCAN+rVV10 converged them, and any other method is a single point on those. This sort of step hasn't been checked against measurements. Where 17 of our saddles' energies from the gas were set against experiments, mostly for small molecules on silicon and metals, r²SCAN+rVV10 was off by 0.38 eV on average (70% of their mean size), and too low in 16. On the same structures the error was 0.30 eV (55%) in rev-vdW-DF2, 0.28 eV (51%) in RPBE. RPBE has no dispersion term, so can put a state that dispersion binds, as it does a large adsorbed molecule, far too high. The methods' agreement is therefore also counted without it. A value “on a cluster” is a hybrid's on the slab, corrected to the named method on a cluster that is cut from it, and so isn't independent of that hybrid's."}], "members": [{"member": "Co(CO)₃(NO)", "r²SCAN+rVV10": -0.51, "HSE06-D3(BJ)": -0.51, "rev-vdW-DF2": -0.39, "RPBE": 0.28, "ωB97M-V": -0.51}, {"member": "CoCp(CO)₂", "r²SCAN+rVV10": -0.78, "HSE06-D3(BJ)": -0.81, "rev-vdW-DF2": -0.69, "RPBE": 0.04, "ωB97M-V": -0.74}], "agreement": {"margin": 0.03, "all methods but RPBE": {"on_each_member's_sign": {"agree": 2, "disagree": 0}, "on_each_pair's_order": {"agree": 1, "disagree": 0}}, "all methods": {"on_each_member's_sign": {"agree": 0, "disagree": 2}, "on_each_pair's_order": {"agree": 1, "disagree": 0}}, "HSE06-D3(BJ) against r²SCAN+rVV10": {"on_each_member's_sign": {"agree": 2, "disagree": 0}, "on_each_pair's_order": {"agree": 1, "disagree": 0}, "mean_difference": -0.015, "mean_absolute_difference_as_percent_of_the_mean_size": 2.3, "mean_absolute_difference_in_changes_between_members_as_percent_of_their_mean_size": 11.1}, "rev-vdW-DF2 against r²SCAN+rVV10": {"on_each_member's_sign": {"agree": 2, "disagree": 0}, "on_each_pair's_order": {"agree": 1, "disagree": 0}, "mean_difference": 0.105, "mean_absolute_difference_as_percent_of_the_mean_size": 16.3, "mean_absolute_difference_in_changes_between_members_as_percent_of_their_mean_size": 11.1}, "ωB97M-V against r²SCAN+rVV10": {"on_each_member's_sign": {"agree": 2, "disagree": 0}, "on_each_pair's_order": {"agree": 1, "disagree": 0}, "mean_difference": 0.02, "mean_absolute_difference_as_percent_of_the_mean_size": 3.1, "mean_absolute_difference_in_changes_between_members_as_percent_of_their_mean_size": 14.8}, "RPBE against r²SCAN+rVV10": {"on_each_member's_sign": {"agree": 0, "disagree": 2}, "on_each_pair's_order": {"agree": 1, "disagree": 0}, "mean_difference": 0.805, "mean_absolute_difference_as_percent_of_the_mean_size": 124.8, "mean_absolute_difference_in_changes_between_members_as_percent_of_their_mean_size": 11.1}}}, {"quantity": "the reaction energy, in eV", "methods_and_checks": [{"for": ["Co(CO)₃(NO)"], "about": "Plane-wave PAW DFT on slabs in the DFT code, with no zero-point terms. A learned potential proposed the structures, r²SCAN+rVV10 converged them, and any other method is a single point on those. This sort of step hasn't been checked against measurements. Where 17 of our saddles' energies from the gas were set against experiments, mostly for small molecules on silicon and metals, r²SCAN+rVV10 was off by 0.38 eV on average (70% of their mean size), and too low in 16. On the same structures the error was 0.30 eV (55%) in rev-vdW-DF2, 0.28 eV (51%) in RPBE. RPBE has no dispersion term, so can put a state that dispersion binds, as it does a large adsorbed molecule, far too high. The methods' agreement is therefore also counted without it."}, {"for": ["CoCp(CO)₂"], "about": "Plane-wave PAW DFT on slabs in the DFT code, with no zero-point terms. A learned potential proposed the structures, r²SCAN+rVV10 converged them, and any other method is a single point on those. This sort of step hasn't been checked against measurements. Where 17 of our saddles' energies from the gas were set against experiments, mostly for small molecules on silicon and metals, r²SCAN+rVV10 was off by 0.38 eV on average (70% of their mean size), and too low in 16. On the same structures the error was 0.30 eV (55%) in rev-vdW-DF2, 0.28 eV (51%) in RPBE. RPBE has no dispersion term, so can put a state that dispersion binds, as it does a large adsorbed molecule, far too high. The methods' agreement is therefore also counted without it. A value “on a cluster” is a hybrid's on the slab, corrected to the named method on a cluster that is cut from it, and so isn't independent of that hybrid's."}], "members": [{"member": "Co(CO)₃(NO)", "r²SCAN+rVV10": 0.86, "HSE06-D3(BJ)": 0.57, "rev-vdW-DF2": 0.91, "RPBE": 1.37, "ωB97M-V": 0.35}, {"member": "CoCp(CO)₂", "r²SCAN+rVV10": 1.36, "HSE06-D3(BJ)": 1.1, "rev-vdW-DF2": 1.44, "RPBE": 2.16, "ωB97M-V": 0.83}], "agreement": {"margin": 0.03, "all methods but RPBE": {"on_each_member's_sign": {"agree": 2, "disagree": 0}, "on_each_pair's_order": {"agree": 1, "disagree": 0}}, "all methods": {"on_each_member's_sign": {"agree": 2, "disagree": 0}, "on_each_pair's_order": {"agree": 1, "disagree": 0}}, "HSE06-D3(BJ) against r²SCAN+rVV10": {"on_each_member's_sign": {"agree": 2, "disagree": 0}, "on_each_pair's_order": {"agree": 1, "disagree": 0}, "mean_difference": -0.275, "mean_absolute_difference_as_percent_of_the_mean_size": 24.8, "mean_absolute_difference_in_changes_between_members_as_percent_of_their_mean_size": 6.0}, "rev-vdW-DF2 against r²SCAN+rVV10": {"on_each_member's_sign": {"agree": 2, "disagree": 0}, "on_each_pair's_order": {"agree": 1, "disagree": 0}, "mean_difference": 0.065, "mean_absolute_difference_as_percent_of_the_mean_size": 5.9, "mean_absolute_difference_in_changes_between_members_as_percent_of_their_mean_size": 6.0}, "ωB97M-V against r²SCAN+rVV10": {"on_each_member's_sign": {"agree": 2, "disagree": 0}, "on_each_pair's_order": {"agree": 1, "disagree": 0}, "mean_difference": -0.52, "mean_absolute_difference_as_percent_of_the_mean_size": 46.8, "mean_absolute_difference_in_changes_between_members_as_percent_of_their_mean_size": 4.0}, "RPBE against r²SCAN+rVV10": {"on_each_member's_sign": {"agree": 2, "disagree": 0}, "on_each_pair's_order": {"agree": 1, "disagree": 0}, "mean_difference": 0.655, "mean_absolute_difference_as_percent_of_the_mean_size": 59.0, "mean_absolute_difference_in_changes_between_members_as_percent_of_their_mean_size": 58.0}}}]}